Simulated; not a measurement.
{"formula": "CaPtSn3", "space_group": "I4mm", "property": "relaxed structure and formation energy", "method": {"name": "r²SCAN", "program": "dft", "known_error": "On alloys and other crystals with few anions or none in our tests, it missed measured formation enthalpies by 0.05 eV per atom and volumes by 1.5% on average. Its competing phases and elements may have used any of our builds. Put on one zero, their energies agreed within 0.13 meV per atom in nine of ten, but about one magnetic run in fifty ended in another state."}, "notes": ["A learned potential took the relaxation's first steps, and DFT finished it. No distortion of lower symmetry was looked for, except any that an order of spins or orbitals brings, so the crystal may be unstable against one.", "The values with spin–orbit coupling rest on a further run, with no atom moved. All the others leave it out.", "The hull is built from a list of measured and predicted phases of these elements, in the same method. Most of those were relaxed by a learned potential and then loosely by DFT, which in a few left the potential's cell as it was.", "In our tests the cohesive energies of 22 transition metals missed by 0.4 eV per atom on average, and a compound carries its elements' errors in proportion.", "The states at the Fermi level are averaged over about 0.1 eV.", "A label such as Sn1 counts that element's sites, in the structure's order.", "The formation energy is relative to fcc Ca, fcc Pt and grey Sn.", "Our list of phases has no other structure of this formula, so none was compared.", "r²SCAN puts grey tin, the reference for Sn, about 0.1 eV per atom too far below white tin, the metal (against the real difference in Mehl et al., arXiv:2010.07168). So a metal's formation energy can be about 0.1 eV too high for each Sn atom, as our fit to measured intermetallics also finds, with a wide scatter. That changes its energy above the hull only where elemental Sn is a competing phase."], "values": {"formation_energy_eV_per_atom": -0.539, "energy_above_hull_meV_per_atom": 86, "cohesive_energy_eV_per_atom": 4.05, "band_gap_eV": 0.0, "states_at_fermi_level_per_eV_per_atom": 0.28, "unenhanced_sommerfeld_coefficient_mJ_per_K2_per_mol_of_atoms": 0.66, "density_g_per_cm3": 7.68, "volume_Å3_per_atom": 25.56, "magnetic_order": "none", "formation_energy_with_spin_orbit_eV_per_atom": -0.529, "band_gap_with_spin_orbit_eV": 0.0, "states_at_fermi_level_with_spin_orbit_per_eV_per_atom": 0.27, "dimensions_of_bonding": 3, "is_polar": true, "nearest_neighbours_Å": {"Pt–Sn": 2.57, "Ca–Sn": 3.5}, "neighbours": {"Ca": "12 Sn (4 at 3.50, 4 at 3.67 and 4 at 3.72 Å) and 4 Pt at 3.71 Å", "Pt": "5 Sn (1 at 2.57 and 4 at 2.67 Å) and 4 Ca at 3.71 Å", "Sn1": "1 Pt at 2.57 Å, 4 Sn at 3.03 Å and 4 Ca at 3.50 Å", "Sn2": "2 Pt at 2.67 Å (126° apart), 6 Sn (2 at 3.03 and 4 at 3.36 Å) and 4 Ca (2 at 3.67 and 2 at 3.72 Å) [distorted cuboctahedron]"}, "lowest_mixture_of_other_formulas": [{"formula": "Ca2Pt3Sn5", "space_group": "Pnma", "share_of_atoms": 0.667, "formation_energy_eV_per_atom": -0.773, "structure_is_from": "the Materials Project"}, {"formula": "CaSn2", "space_group": "R-3m", "share_of_atoms": 0.2, "formation_energy_eV_per_atom": -0.548, "structure_is_by_analogy": true}, {"formula": "Sn", "share_of_atoms": 0.133}], "energy_above_that_mixture_meV_per_atom": 86}, "structure": {"cell": {"a": 4.752, "c": 11.318}, "sites": [["Ca", "2a", 0, 0, 0], ["Pt", "2a", 0, 0, 0.3603], ["Sn", "2a", 0, 0, 0.5872], ["Sn", "4b", 0, 0.5, 0.2531]], "relaxed_in": "r²SCAN", "before_relaxation": {"source": "a guess, made by putting other elements into another crystal's structure, and relaxing or resizing it with learned potentials", "space_group": "I4mm", "cell": {"a": 4.831, "c": 11.029}, "sites": [["Ca", "2a", 0, 0, 0], ["Pt", "2a", 0, 0, 0.3454], ["Sn", "2a", 0, 0, 0.5792], ["Sn", "4b", 0, 0.5, 0.2441]]}}, "notes_on_the_results": {"notes": ["The relaxed crystal is itself among the listed phases, one built by analogy with a form of BaPtSn₃.", "No moments survive from a start with parallel spins.", "Its electrons could fill whole bands, but these overlap the next by at least 1.62 eV."]}, "run_times": {"relaxation_and_ground_state": ["The learned potential PET-MAD, first guess at the structure, which DFT may not use (5 atoms): 12 s on 4 vCPUs (Intel Xeon).", "r²SCAN single point, 4 runs (5 atoms): from 6 s (75 k-points, spin-polarised) to 13 s (864 k-points) on 4 vCPUs (AMD EPYC), summing to 34 s.", "r²SCAN relaxation (5 atoms, 288 k-points, 6 steps): 15 s on 4 vCPUs (AMD EPYC).", "r²SCAN single point with band energies (5 atoms, 400 k-points, bands at 153 k-points): 11 s on 4 vCPUs (AMD EPYC).", "r²SCAN single point with density of states (5 atoms, 147 k-points, 1,176-point k-mesh for the density of states): 13 s on 4 vCPUs (AMD EPYC).", "r²SCAN+SOC single point with density of states (5 atoms, 147 k-points, 1,176-point k-mesh for the density of states): 13 s on 16 vCPUs (AMD EPYC).", "Together these used 9.1 vCPU-minutes."]}}